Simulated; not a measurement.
{"formula": "Sr2AgBiS4", "space_group": "P2/m", "property": "lattice thermal conductivity", "of": {"temperature_K": 300}, "method": {"name": "harmonic phonons by finite displacements in r²SCAN+rVV10", "program": "Our DFT code for the forces and phonopy 4.13 for the interpolation, with our own scripts for the force constants and sums", "known_error": "In our tests of r²SCAN, 11 of 136 crystals with a measured structure had an imaginary mode, and in 7 crystals whose lowest mode was at 20i to 73i cm⁻¹, VASP's lay within 9 cm⁻¹ of it."}, "notes": ["The vibrations are calculated without spin–orbit coupling, which can shift them with such heavy atoms.", "The remaining notes are on the crystal's structure and ground state.", "r²SCAN+rVV10 puts Cu's and Ag's filled d levels too high, so such a compound's gap is typically 0.6 to 1.1 eV too narrow, and can close.", "With spin–orbit coupling a gap in r²SCAN+rVV10 is usually too narrow, so it needn't be nearer the real one than the gap without."], "caution": "Some of these results are doubtful; see the notes after them.", "values": {"conductivity_W_per_m_K": null}, "structure": {"cell": {"a": 7.003, "b": 4.157, "c": 7.197, "beta": 109.83}, "sites": [["Ag", "1a", 0, 0, 0], ["Sr", "1e", 0.5, 0.5, 0], ["Sr", "1g", 0.5, 0, 0.5], ["Bi", "1f", 0, 0.5, 0.5], ["S", "2m", 0.2368, 0, 0.7427], ["S", "2n", 0.2344, 0.5, 0.249]], "relaxed_in": "r²SCAN+rVV10", "starting_structure": "a calculated one from the Alexandria database"}, "ground_state": {"method": "r²SCAN+rVV10", "program": "our DFT code", "energy_above_hull_meV_per_atom": 76, "magnetic_order": "none"}, "notes_on_the_results": {"notes": ["No conductivity was calculated, since the Boltzmann equation needs every phonon to be real.", "There are imaginary modes at 6 of the 8 wavevectors that were calculated. The lowest calculated mode is 19i cm⁻¹ at Γ. It has 70% of its kinetic energy on Ag and 15% on Bi. Ag moves furthest. So the crystal would probably distort at 0 K, unless zero-point motion prevents it. Heat can make such a structure stable, which harmonic phonons can't show."]}, "run_times": {"this_property": ["Our DFT code, r²SCAN+rVV10 single point, 25 runs (8 atoms, 128 k-points): 17 to 28 s each on 4 vCPUs (AMD EPYC), summing to 10 min.", "Our DFT code, r²SCAN+rVV10 single point, 53 runs (16 atoms): from 9 s (4×4×4 k-mesh) to 20 s (64 k-points) on 16 vCPUs, summing to 13 min.", "Our DFT code, r²SCAN DFPT permittivity and Born charges with their ground state (8 atoms, 120 k-points, further k-points of its own for the field's response): 28 s on 16 vCPUs (AMD EPYC).", "phonopy, phonon spectrum and thermal properties from given force constants (8 atoms): 2 s on 4 vCPUs (AMD EPYC).", "phonopy, phonon density of states from given force constants (8 atoms): 2 s on 4 vCPUs (AMD EPYC).", "Together these used 4.2 vCPU-hours."]}}